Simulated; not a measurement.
{"formula": "SrGe2P2", "space_group": "P4_2mc", "property": "point defect", "of": {"defect": "Se on P's site"}, "method": {"name": "r²SCAN supercell at one k-point, searched from several starting structures in PBEsol, corrected for its size, and set against HSE06's band edges", "program": "VASP 6.6.1, with our DFT code for the band edges and the permittivity, and pydefect 0.10.1 for the correction"}, "notes": ["Charges from +3 to −1 were calculated, in a supercell of 60 atoms whose images lie 10.7 Å apart. There, at one mean-value k-point, away from Γ, VASP relaxed 14 defect structures with PBEsol, and then, with r²SCAN, the best at each charge that the defect held. A relaxation stops, often at its first step in the second functional, once it is predicted to gain under 4 meV more in the first or 8 meV in the second, and that gain is counted. One that runs out of steps may have up to 50 meV left. The size correction (after Kumagai and Oba) uses a static permittivity of 17 to 21 by axis.", "Only the nearest neighbours are listed, so longer bonds may be left out."], "caution": "Some of these results are doubtful; see the notes after them.", "values": {"host_band_gap_eV": 1.12, "stable_charges": [1, 0], "transition_levels": [{"charges": "+1/0", "above_valence_band_eV": 1.11, "below_conduction_band_eV": 0.01, "kind": "shallow donor"}], "formation_energy_with_fermi_level_at_valence_band_top_eV": {"+1": 1.03, "0": 2.14}, "formation_energy_with_fermi_level_in_mid_gap_eV": 1.59, "growth_for_these_energies": {"favours_the_defect": "most", "chemical_potentials_from_elements_at_0_K_eV": {"Se": -2.13, "P": -0.17}, "in_equilibrium_with": ["the phases into which the crystal would decompose, in its place", "elemental Ge", "solid SrP₃ from the Materials Project", "solid Sr₃Ge₂P₄ from the Materials Project", "solid SrSe from the Materials Project"]}}, "structure": {"cell": {"a": 7.532, "c": 8.321}, "sites": [["Sr", "2a", 0, 0, 0], ["Sr", "2c", 0, 0.5, 0.0297], ["Ge", "4e", 0.1655, 0.5, 0.6195], ["Ge", "4e", 0.3301, 0.5, 0.3674], ["P", "8f", 0.2302, 0.2433, 0.7603]], "relaxed_in": "r²SCAN", "starting_structure": "a guess, made by putting other elements into another crystal's structure, and relaxing or resizing it with learned potentials"}, "ground_state": {"method": "r²SCAN", "program": "our DFT code", "energy_above_hull_meV_per_atom": 21, "magnetic_order": "none"}, "notes_on_the_results": {"notes": ["Aligned by the mean electrostatic potential, HSE06's valence-band top lies 0.23 eV below r²SCAN's, and its conduction-band bottom 0.14 eV above r²SCAN's, whose gap is 0.75 eV with the supercell's settings. Unless it is said below, a deep level stays put while those edges move, so its depth changes by that edge's shift.", "The level (+1/0) is shallow: no deeper state of its electron was found by a search that began in PBEsol, and a hydrogen-like model with a calculated band mass of 0.35 free-electron masses binds it by roughly 0.013 eV.", "At a charge of +1, it has 2 Ge at 2.46 Å, where P had 2 Ge at 2.31 Å.", "These energies put the crystal 21 meV per atom above its competing phases of other formulas, which is within the functional's error, so it is taken as level with them, which narrows the chemical potentials' range or fixes them.", "At a charge of −1 the extra electrons spread widely from each of the search's usual starting structures that settled in PBEsol, whose conduction band lies too low. So three distorted starting structures were relaxed again at a k-point where that band lies 0.37 eV higher. The lowest structure that kept those electrons localised gave no such state back at the usual k-point, with its atoms held. A DX centre isn't ruled out.", "The remaining notes are on the crystal's structure and ground state.", "At its size, the gap in r²SCAN is typically 20 to 40% too narrow, by our tests, and can be under half the real one."], "on_the_method": {"known_error": "Twenty donors' levels were 0.15 eV from measured ones on average, but the seven deeper than 0.1 eV were 0.4 off and the worst 1.4; formation energies were 0.5 eV off for Schottky and Frenkel pairs, nearly all in halides, and a like calculation of neutral oxygen vacancies was 0.8 eV off."}}, "run_times": {"this_property": ["Our DFT code, r²SCAN single point (20 atoms, 3×3×3 k-mesh): 15 s on 4 vCPUs (AMD EPYC).", "Our DFT code, HSE06 single point with band energies (20 atoms, 32 k-points, bands at 2 k-points): 2.7 min on 16 vCPUs (AMD EPYC).", "Our DFT code, r²SCAN single point with band energies (20 atoms, 54 k-points, bands at 4 k-points): 21 s on 4 vCPUs (AMD EPYC).", "Our DFT code, r²SCAN DFPT Γ-point phonons, permittivity and Born charges with their ground state (20 atoms, 48 k-points, 6×6×6 k-mesh for the density and further k-points of its own for the field's response): 3.0 min on 16 vCPUs (Intel Xeon).", "pydefect, finite-size charge corrections, 14 runs: 2 to 3 s each on 4 vCPUs, summing to 37 s.", "Its runs, timed or not, include those on the perfect crystal, and any on an element, but not those behind its hull of competing phases."]}}